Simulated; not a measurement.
{"formula": "Cr2Ti2O7", "space_group": "C2/m", "property": "phonon spectrum", "method": {"name": "harmonic phonons by finite displacements in r²SCAN+U", "program": "Our DFT code for the forces and phonopy 4.13 for the interpolation, with our own scripts for the force constants and sums", "known_error": "In our tests of r²SCAN, 11 of 136 crystals with a measured structure had an imaginary mode, and in 7 crystals whose lowest mode was at 20i to 73i cm⁻¹, VASP's lay within 9 cm⁻¹ of it."}, "notes": ["The force constants are from frozen waves at 6 distinct wavevectors, on a superlattice that is at least 10 Å across.", "The LO–TO splitting is from Born charges and ε∞ found by perturbation theory in our DFT code with PBEsol+U, on the crystal as relaxed in PBEsol+U, with a U of 2.8 eV on Cr, so the longitudinal modes and the highest frequency are less sure than the rest.", "The optical frequencies at Γ are without the shift of the longitudinal modes.", "The zone's boundary is listed only where a wave doubles the cell.", "The dispersion's lines are in the reciprocal axes of the conventional cell, and run from Γ up to the wave that doubles the primitive cell. A point with * is interpolated, which is least sure for the lowest branches, and can make a real mode imaginary. At ζ = 0 the longitudinal modes have their shift for that direction.", "A negative frequency is an imaginary one.", "Wavevectors q are in the reciprocal axes of the conventional cell. After ≡ comes the shortest equivalent one.", "The remaining notes are on the crystal's structure and ground state.", "In our tests on oxides, the gap in r²SCAN with a U missed measured ones by 0.5 eV on average, and was about as often too wide as too narrow.", "r²SCAN+U can choose the wrong magnetic order, or give one to a crystal that really has none."], "caution": "Some of these results are doubtful; see the notes after them.", "values": {"has_imaginary_modes": true, "most_imaginary_frequency_cm-1": -47, "most_imaginary_at": "q = (1, 0, 1/2) ≡ (0, 1, 1/2)", "highest_frequency_cm-1": 1067, "optical_frequencies_at_gamma_cm-1": [100, 112, 128, 204, 234, 235, 238, 251, 268, 305, 324, 339, 356, 365, 380, 385, 389, 390, 426, 430, 457, 515, 523, 537, 624, 664, 682, 754, 826, 955], "highest_longitudinal_frequency_at_gamma_cm-1": 1067, "frequencies_at_zone_boundary_cm-1": {"q = (1, 0, 1/2) ≡ (0, 1, 1/2)": [-47, 96, 111, 158, 169, 180, 194, 209, 219, 224, 243, 280, 285, 325, 325, 328, 343, 381, 408, 410, 442, 447, 457, 471, 480, 530, 574, 607, 673, 688, 824, 826, 960], "q = (1/2, 1/2, 0)": [58, 85, 99, 137, 156, 166, 188, 208, 231, 245, 280, 286, 306, 310, 345, 349, 354, 367, 387, 389, 429, 430, 438, 461, 489, 535, 592, 600, 694, 731, 796, 807, 1034], "q = (0, 0, 1/2)": [66, 68, 129, 130, 138, 146, 185, 241, 246, 261, 277, 285, 303, 309, 324, 345, 353, 358, 378, 402, 402, 451, 454, 457, 476, 519, 606, 611, 696, 745, 783, 859, 975], "q = (1/2, 1/2, 1/2)": [77, 90, 143, 149, 170, 172, 200, 219, 222, 227, 272, 287, 294, 323, 326, 330, 362, 368, 385, 400, 429, 435, 454, 465, 499, 529, 547, 614, 684, 751, 775, 824, 1004], "q = (1, 0, 0) ≡ (0, 1, 0)": [106, 109, 119, 131, 153, 173, 195, 225, 233, 242, 258, 262, 296, 315, 336, 343, 356, 370, 381, 402, 425, 435, 444, 445, 484, 532, 548, 653, 665, 736, 808, 845, 965]}, "dispersion_cm-1": {"(ζ, 0, 0)": {"ζ = 0": [0, 0, 0, 100, 112, 128, 208, 234, 235, 238, 251, 269, 305, 324, 339, 356, 369, 380, 389, 390, 424, 430, 457, 478, 515, 523, 617, 624, 682, 687, 754, 826, 1048], "ζ = 1/2*": [58, 100, 124, 134, 143, 155, 188, 210, 216, 236, 278, 282, 326, 330, 342, 346, 349, 376, 384, 384, 417, 440, 440, 464, 509, 523, 570, 644, 670, 721, 800, 808, 1037], "ζ = 1": [106, 109, 119, 131, 153, 173, 195, 225, 233, 242, 258, 262, 296, 315, 336, 343, 356, 370, 381, 402, 425, 435, 444, 445, 484, 532, 548, 653, 665, 736, 808, 845, 965]}, "(0, ζ, 0)": {"ζ = 0": [0, 0, 0, 109, 112, 128, 204, 234, 235, 240, 251, 268, 305, 337, 339, 356, 365, 385, 389, 390, 405, 426, 430, 457, 523, 537, 546, 624, 664, 754, 826, 839, 955], "ζ = 1/2*": [56, 74, 102, 111, 139, 151, 208, 227, 233, 246, 257, 258, 286, 328, 329, 358, 366, 379, 394, 400, 404, 421, 435, 454, 511, 530, 542, 642, 664, 746, 816, 844, 961], "ζ = 1": [106, 109, 119, 131, 153, 173, 195, 225, 233, 242, 258, 262, 296, 315, 336, 343, 356, 370, 381, 402, 425, 435, 444, 445, 484, 532, 548, 653, 665, 736, 808, 845, 965]}, "(0, 0, ζ)": {"ζ = 0": [0, 0, 0, 100, 128, 136, 205, 234, 235, 238, 251, 268, 305, 324, 339, 356, 380, 385, 389, 390, 403, 426, 430, 457, 515, 523, 601, 624, 682, 754, 806, 826, 971], "ζ = 1/4*": [49, 71, 82, 113, 134, 139, 190, 235, 241, 254, 269, 269, 304, 319, 327, 355, 365, 365, 383, 405, 411, 429, 436, 458, 502, 521, 603, 617, 688, 750, 790, 847, 973], "ζ = 1/2": [66, 68, 129, 130, 138, 146, 185, 241, 246, 261, 277, 285, 303, 309, 324, 345, 353, 358, 378, 402, 402, 451, 454, 457, 476, 519, 606, 611, 696, 745, 783, 859, 975]}}, "density_of_states": {"bin_width_cm-1": 100, "percent_of_modes": [6, 15, 17, 21, 16, 7, 6, 5, 4, 2, 1], "percent_imaginary": 0.1}, "mean_frequency_cm-1": null, "zero_point_energy_meV_per_atom": null, "vibrational_entropy_J_per_K_mol_atoms": null, "isochoric_heat_capacity_J_per_K_mol_atoms": null}, "structure": {"cell": {"a": 6.082, "b": 8.66, "c": 5.115, "beta": 98.73}, "sites": [["Cr", "4g", 0, 0.3182, 0], ["Ti", "4i", 0.2586, 0, 0.3872], ["O", "2c", 0, 0, 0.5], ["O", "4i", 0.4232, 0, 0.7428], ["O", "8j", 0.2283, 0.1779, 0.1932]], "relaxed_in": "r²SCAN+U (U = 1 eV on Cr and 1.4 eV on Ti)", "starting_structure": "a calculated one from the Alexandria database"}, "ground_state": {"method": "r²SCAN+U", "program": "our DFT code", "energy_above_hull_meV_per_atom": 152, "magnetic_order": "antiferromagnetic"}, "notes_on_the_results": {"notes": ["There are imaginary modes at 1 of the 6 wavevectors that were calculated. The lowest calculated mode is 47i cm⁻¹ at q = (1, 0, 1/2) ≡ (0, 1, 1/2). It has 86% of its kinetic energy on O. O moves furthest. So the crystal would distort at 0 K, unless zero-point motion prevents it. Heat can make such a structure stable, which harmonic phonons can't show.", "The sums over the modes don't count as values, since they need every mode to be real. With every imaginary mode, which is 0.1% of all, taken as a real one of the same size, the sums over the zone give a mean frequency of 393 cm⁻¹, a zero-point energy of 73.1 meV per atom, and at 298 K an entropy of 17.7 and a heat capacity of 18.3 J/(K·mol of atoms). The lowest gap in the spectrum runs from 859 to 955 cm⁻¹.", "The forces are those of its calculated antiferromagnetic order at 0 K.", "The remaining notes are on the crystal's structure and ground state.", "In rougher runs, whose k-points may differ, another magnetic order lies only 1.7 meV per Cr above the one that is given, and has a gap in r²SCAN+U that is about 0.3 eV narrower."]}, "run_times": {"this_property": ["Our DFT code, r²SCAN+U single point (11 atoms, 128 k-points, spin-polarised): 16 s on 4 vCPUs (AMD EPYC).", "Our DFT code, r²SCAN+U single point, 89 runs (spin-polarised): from 7 s (11 atoms, 128 k-points) to 67 s (22 atoms, 64 k-points) on 16 vCPUs, summing to 39 min.", "Our DFT code, PBEsol+U single point, 2 runs (11 atoms, spin-polarised): 7 s (80 k-points) and 20 s (288 k-points) on 4 vCPUs (AMD EPYC).", "Our DFT code, PBEsol+U relaxation (11 atoms, 80 k-points, spin-polarised, 6 steps): 13 s on 4 vCPUs (AMD EPYC).", "Our DFT code, PBEsol+U single point with band energies, 2 runs (11 atoms, 288 k-points, spin-polarised): 16 s (bands at 42 k-points) and 34 s (bands at 144 k-points) on 16 vCPUs (Intel Xeon).", "Our DFT code, PBEsol+U single point with band energies (11 atoms, 288 k-points, bands at 10 k-points, spin-polarised): 18 s on 4 vCPUs (AMD EPYC).", "Our DFT code, PBEsol+U DFPT permittivity and Born charges with their ground state (11 atoms, 128 k-points, further k-points of its own for the field's response, spin-polarised): 47 s on 16 vCPUs (AMD EPYC).", "phonopy, phonon spectrum and thermal properties from given force constants (11 atoms): 8 s on 4 vCPUs (Intel Xeon).", "phonopy, phonon density of states from given force constants (11 atoms): 4 s on 4 vCPUs (Intel Xeon).", "phonopy, phonon dispersion from given force constants (11 atoms): 1 s on 4 vCPUs (Intel Xeon).", "Together these used 11 vCPU-hours."]}}